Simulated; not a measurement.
{"formula": "Nd", "space_group": "Fm-3m", "property": "plasma frequency and Fermi velocity", "method": {"name": "r²SCAN", "program": "Our DFT code and BoltzTraP2 26.3.1", "known_error": "In our tests on 28 metals, its plasma frequencies missed the measured ones by 13% in the median and were mostly too high, most of all in the magnets Fe and FeSn, at 1.7 and 2.6 times the measured."}, "notes": ["BoltzTraP2 interpolated the bands from 455 irreducible k-points. The sums over the Fermi surface are at 300 K, without spin–orbit coupling. The plasma frequency is Drude's, unscreened. All electrons are taken to have one mean free path λ, which isn't calculated. Correlations that make electrons heavier are left out.", "The remaining notes are on the crystal's structure and ground state.", "A real form can lie above another if it is made at high pressure or temperature. DFT can also misrank two forms, as r²SCAN puts rutile above anatase, and hcp Co above bcc.", "Nd is calculated as trivalent, with its 4f electrons held in the core, so their moment and levels are left out. Its PAW file is pslibrary's, regenerated with an added f projector that was set by agreement with VASP."], "structure": {"cell": {"a": 5.219}, "sites": [["Nd", "4a", 0, 0, 0]], "relaxed_in": "r²SCAN", "starting_structure": "a calculated one from the Materials Project"}, "values": {"plasma_frequency_eV": 5.01, "rms_fermi_velocity_1e5_m_per_s": 5.17, "resistivity_times_mean_free_path_1e-16_ohm_m2": 10.2}, "ground_state": {"method": "r²SCAN", "program": "our DFT code", "energy_above_hull_meV_per_atom": 12, "magnetic_order_without_4f_moments": "none"}, "notes_on_the_results": {"notes": ["On their own k-mesh, these sums have 1.28 states per eV and atom at the Fermi level.", "The remaining notes are on the crystal's structure and ground state.", "Another structure of this formula, a measured one (COD 9008526) in space group P6_3/mmc, lies 12 meV per atom below the crystal."]}, "run_times": {"this_property": ["Our DFT code, r²SCAN single point with band energies, 5 runs (1 atom, 11×11×11 k-mesh): from 6 s (bands at 73 k-points) to 8 s (bands at 455 k-points) on 4 vCPUs (AMD EPYC), summing to 33 s.", "BoltzTraP2, band interpolation and Boltzmann transport, 3 runs (1 atom, 3 bands): from 8 s (73 irreducible k-points) to 11 s (195 irreducible k-points) on 4 vCPUs, summing to 29 s.", "Together these used 4.1 vCPU-minutes."]}}